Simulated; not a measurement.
{"formula": "Rb3Ta2NCl10", "space_group": "I4/mmm", "property": "effective masses", "method": {"name": "r²SCAN+rVV10 without spin–orbit coupling or phonons, as the bare bands' conductivity masses, averaged over each edge's carriers at 300 K", "program": "The DFT code and BoltzTraP2 26.3.1", "known_error": "We have no test on bands as narrow as its holes', whose masses depend strongly on the functional, and whose real carriers often hop as small polarons, while in our tests the electrons' masses of 12 semiconductors were 8% off HSE06's."}, "notes": ["A carrier's mass is the harmonic mean over directions.", "The distance to the next band is the least at one k-point, among the states within 0.1 eV of the edge.", "Spin–orbit coupling on its heavy atoms can change the masses markedly.", "Spin–orbit coupling splits a degenerate valence top, and can make the holes' density-of-states mass lighter.", "Coordinates of k are in the reciprocal axes of the conventional cell.", "The remaining notes are on the crystal's structure and ground state.", "The gap of a halide in r²SCAN+rVV10 is typically 25 to 35% too narrow, by our tests."], "structure": {"cell": {"a": 7.03, "c": 18.163}, "sites": [["Rb", "2a", 0, 0, 0], ["Rb", "4d", 0, 0.5, 0.25], ["Ta", "4e", 0, 0, 0.3979], ["N", "2b", 0, 0, 0.5], ["Cl", "4e", 0, 0, 0.2563], ["Cl", "16m", 0.2393, 0.2393, 0.3869]], "relaxed_in": "r²SCAN+rVV10", "starting_structure": "a calculated one, made by putting other elements into a structure from the Materials Project or the Crystallography Open Database and relaxing it with the learned potential PET-OMat"}, "values": {"electron_mass_mₑ": 1.9, "electron_masses_by_direction_mₑ": {"in the ab plane": 1.4, "along c": 7.2}, "electron_density_of_states_mass_mₑ": 2.5, "effective_density_of_conduction_states_at_300_K_per_cm3": 1e+20, "conduction_bottom_at": "zone-boundary point k = (0, 0, 1)", "distance_to_the_next_conduction_band_eV": 0.01, "hole_mass_mₑ": 3.3, "hole_masses_by_direction_mₑ": {"in the ab plane": 3.6, "along c": 2.8}, "hole_density_of_states_mass_mₑ": 9.4, "effective_density_of_valence_states_at_300_K_per_cm3": 7.2e+20, "valence_top_at": "zone-boundary point k = (0, 0, 1)", "distance_to_the_next_valence_band_eV": 0.0}, "ground_state": {"method": "r²SCAN+rVV10", "program": "dft", "energy_above_hull_meV_per_atom": 0, "magnetic_order": "none"}, "notes_on_the_results": {"notes": ["Two bands meet at the valence top, to within 5 meV."]}, "run_times": {"this_property": ["r²SCAN+rVV10 single point with band energies, 5 runs (16 atoms, 32 k-points): from 13 s (bands at 20 k-points) to 31 s (bands at 320 k-points) on 16 vCPUs (Intel Xeon), summing to 2.1 min.", "r²SCAN+rVV10 single point with band energies, 2 runs (16 atoms, 32 k-points): 15 s (bands at 1 k-point) and 16 s (bands at 4 k-points) on 4 vCPUs (Intel Xeon).", "BoltzTraP2, band interpolation and Boltzmann transport (16 atoms, 13 bands, 368 irreducible k-points): 11 s on 4 vCPUs (AMD EPYC).", "Together these used 36 vCPU-minutes."]}}